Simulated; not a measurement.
{"formula": "V2O4F", "space_group": "Cc", "property": "relaxed structure and formation energy", "method": {"name": "r²SCAN+U (U = 1 eV on V)", "program": "dft", "known_error": "On oxides and halides with a U in our tests, it missed measured formation enthalpies by 0.03 eV per atom and volumes by 1% on average. Its competing phases and elements may have used one too. Put on one zero, their energies agreed within 0.13 meV per atom in nine of ten, but about one magnetic run in fifty ended in another state."}, "notes": ["A learned potential took the relaxation's first steps, and DFT finished it. No distortion of lower symmetry was looked for, except any that an order of spins or orbitals brings, so the crystal may be unstable against one.", "The hull is built from a list of measured and predicted phases of these elements, in the same method. Most of those were relaxed by a learned potential and then loosely by DFT, which in a few left the potential's cell as it was.", "The energies of the metals with a U, and of O₂, F₂ and Cl₂, each have a shift that is fitted to measured formation enthalpies.", "In our tests on fluorides of Cr and Co, the method favoured the metal's higher valence by about 0.2 eV per metal atom, which bears on the energy above the hull.", "A label such as V1 counts that element's sites, in the structure's order.", "The formation energy is relative to V's fitted energy, O₂'s fitted energy and F₂'s fitted energy.", "Our list of phases has no other structure of this formula, so none was compared.", "Its gap is called direct or indirect in the zone of the magnetic cell, which is twice as large as the crystal's primitive cell and folds its bands.", "In our tests on six oxides and oxyhalides of Ti or V with one d electron, the gap in r²SCAN with a U was 0.1 to 0.7 eV too narrow in three, but about 0.8 too wide in the three whose measured gaps are only 0.1 to 0.2 eV.", "r²SCAN+U can choose the wrong magnetic order, or give one to a crystal that really has none.", "A U can give moments to a compound with one d electron that really has none, as it does the metal SrVO₃, and VO₂, whose ions really pair."], "caution": "Some of these results are doubtful; see the notes after them.", "values": {"formation_energy_eV_per_atom": -2.438, "energy_above_hull_meV_per_atom": 61, "band_gap_eV": 1.36, "gap_is_direct": false, "least_direct_gap_eV": 1.4, "density_g_per_cm3": 3.09, "volume_Å3_per_atom": 14.19, "magnetic_order": "antiferromagnetic", "kind_of_order_is_decided_in_this_method": true, "net_moment_μB_per_formula_unit": 0.0, "dimensions_of_bonding": 3, "is_polar": true, "nearest_neighbours_Å": {"V–O": 1.63, "V–F": 1.82}, "neighbours": {"V1": "5 O (1 at 1.63 and 4 at 1.91 to 2.11 Å) and 1 F at 2.11 Å [VO₅F octahedron, uneven bonds, angles 80 to 104°]", "V2": "3 O (2 at 1.67 and 1 at 1.68 Å) and 1 F at 1.82 Å [VO₃F tetrahedron, angles 104 to 112°]", "O1, O2, O3 and O4": "2 V (1 at 1.63 to 1.68 and 1 at 1.91 to 2.11 Å) (139 to 160° apart)", "F": "2 V at 1.82 and 2.11 Å (129° apart)"}, "shortest_distances_of_other_pairs_Å": {"V–V": 3.36}, "lowest_mixture_of_other_formulas": [{"formula": "V3O7", "space_group": "C2/c", "share_of_atoms": 0.714, "formation_energy_eV_per_atom": -2.347, "structure_is_from": "the Materials Project"}, {"formula": "VOF2", "space_group": "Cc", "share_of_atoms": 0.286, "formation_energy_eV_per_atom": -2.88, "structure_is_from": "our own calculations"}], "energy_above_that_mixture_meV_per_atom": 61}, "structure": {"cell": {"a": 6.966, "b": 8.7, "c": 7.202, "beta": 114.46}, "sites": [["V", "4a", 0, 0.0245, 0], ["V", "4a", 0.004, 0.3373, 0.728], ["O", "4a", 0.0051, 0.0544, 0.2252], ["O", "4a", 0.2085, 0.4473, 0.8687], ["O", "4a", 0.3005, 0.0581, 0.0699], ["O", "4a", 0.4285, 0.2789, 0.3713], ["F", "4a", 0.0853, 0.2072, 0.5765]], "relaxed_in": "r²SCAN+U (U = 1 eV on V)", "before_relaxation": {"source": "a calculated one from the Alexandria database", "space_group": "Cc", "cell": {"a": 7.238, "b": 8.81, "c": 7.254, "beta": 114.55}, "sites": [["V", "4a", 0, 0.0224, 0], ["V", "4a", 0.004, 0.3464, 0.7363], ["O", "4a", 0.0041, 0.0453, 0.2344], ["O", "4a", 0.2078, 0.459, 0.865], ["O", "4a", 0.2985, 0.0482, 0.0889], ["O", "4a", 0.4476, 0.2728, 0.3919], ["F", "4a", 0.0651, 0.2161, 0.5696]]}}, "notes_on_the_results": {"notes": ["Through its 5 O and 1 F, V1 shares corners with 6 V (V–O/F–V 129 to 160°). Through its 3 O and 1 F, V2 shares corners with 4 V (V–O/F–V 129 to 160°).", "Occupations of the d shells' natural orbitals, out of 1 for each spin, with U = 1 eV on V: V1, majority 0.95, 0.36, 0.29 × 2, 0.22 and minority 0.31, 0.24, 0.22, 0.20, 0.10; V2, majority 0.38, 0.36, 0.31, 0.30, 0.26 and minority 0.37, 0.35, 0.30, 0.29, 0.26.", "The electrons with a U may settle in several states, and this is the lowest that a search found in this cell."]}, "run_times": {"relaxation_and_ground_state": ["The learned potential PET-OMat, first guess at the structure, which DFT may not use (14 atoms): 12 s on 4 vCPUs (AMD EPYC).", "r²SCAN+U single point, 6 runs (14 atoms): from 9 s (48 k-points, light settings) to 33 s (48 k-points, spin-polarised, light settings) on 4 vCPUs (AMD EPYC), summing to 2.3 min.", "r²SCAN+U single point, 13 runs (spin-polarised): from 11 s (28 atoms, 18 k-points, light settings) to 47 s (28 atoms, 120 k-points) on 16 vCPUs (AMD EPYC), summing to 4.6 min.", "r²SCAN+U search for the lowest filling of the orbitals, 2 runs (spin-polarised, light settings): 44 s (28 atoms, 8 k-points) and 45 s (14 atoms, 18 k-points) on 4 vCPUs (AMD EPYC).", "r²SCAN+U relaxation (14 atoms, 100 k-points, spin-polarised, 10 steps): 41 s on 16 vCPUs (AMD EPYC).", "r²SCAN+U single point with band energies, 3 runs (28 atoms, 120 k-points, spin-polarised): from 54 s (bands at 15 k-points) to 90 s (bands at 103 k-points) on 16 vCPUs (AMD EPYC), summing to 3.8 min.", "Together these used 2.7 vCPU-hours."]}}